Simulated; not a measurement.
{"formula": "Mo2CoB2", "space_group": "Immm", "property": "thermal expansion", "method": {"name": "the quasi-harmonic approximation to first order (Grüneisen's relation), by finite displacements in r²SCAN", "program": "The DFT code for the forces and stresses, with our own scripts for the phonons and their sums", "known_error": "In our test of r²SCAN on 24 metals, mostly elements, the mean coefficient near 300 K was typically 10% from the measured one, and nine in ten were within 27%, while along an axis r²SCAN and PBEsol differed by up to 7 × 10⁻⁶/K in seven metals, and by 17 in a layered one."}, "notes": ["The phonons are frozen waves at 3 special wavevectors, in supercells of up to 20 atoms, with the crystal pulled and pushed by up to 0.8%.", "The modes and the stiffness are kept as at 0 K, so above 300 K a real crystal's coefficient usually rises further than these do.", "The full quasi-harmonic approximation, which lets the crystal soften as it swells and here, as a simplification, takes each frequency as a straight line in the strain, is no surer than the first order.", "The middle third of the modes may mix unlike ones, so its mean frequency may be that of none of them.", "In our test, a finer set of wavevectors typically moved the Grüneisen parameter of a group of modes by under 0.1, but by up to 0.4, and its mean frequency by up to 6%.", "The listed modes are at the volume of 0 K, and their Grüneisen parameters are for pressure from all sides. A single mode's is less sure than a group's, above all at a low frequency.", "In a metal the axes are much less sure than their mean.", "Left out are defects, melting and other changes of phase, and any anharmonicity beyond the modes' shift with strain.", "A mean coefficient is over the directions, and at one temperature unless a range is named. The bulk moduli are Reuss's bound. Those at 0 and 300 K are the static lattice's at those temperatures' volumes, so they have only the softening that comes from swelling. The modes are grouped by frequency, and their Grüneisen parameters are weighted by heat capacity. Those, the thermal pressures and any compliances are at the volume of 0 K with zero-point motion, and the mean coefficient is the thermal pressure over three times the modulus there.", "Wavevectors q are in the reciprocal axes of the conventional cell."], "values": {"mean_linear_expansion_at_300_K_1e-6_per_K": 5.8, "expansion_by_axis_at_300_K_1e-6_per_K": {"a": 5.1, "b": 5.7, "c": 6.6}, "thermal_pressure_by_axis_at_300_K_MPa_per_K": {"a": 5.5, "b": 5.4, "c": 5.8}, "compliances_at_0_K_per_TPa": {"S11": 2.42, "S22": 2.07, "S33": 2.14, "S12": -0.7, "S13": -0.75, "S23": -0.3}, "mean_linear_expansion_by_temperature_1e-6_per_K": {"100 K": 2.2, "200 K": 4.6, "300 K": 5.8, "400 K": 6.4, "500 K": 6.8, "700 K": 7.2, "1000 K": 7.4, "1300 K": 7.6}, "mean_linear_expansion_from_300_to_1000_K_1e-6_per_K": 7.0, "fully_quasi_harmonic_expansion_at_300_K_1e-6_per_K": 6.0, "electrons_part_of_expansion_1e-6_per_K": 0.1, "mean_gruneisen_parameter_at_300_K": 1.73, "mean_frequency_by_third_of_the_modes_cm-1": {"lowest": 188, "middle": 300, "highest": 572}, "gruneisen_parameter_by_third_of_the_modes": {"lowest": 1.7, "middle": 1.8, "highest": 1.7}, "part_of_mean_expansion_by_third_of_the_modes_1e-6_per_K": {"lowest": 2.3, "middle": 2.1, "highest": 1.3}, "thermal_pressure_at_300_K_MPa_per_K": 5.6, "zero_point_swelling_percent_of_volume": 0.55, "volume_at_300_K_Å3_per_atom": 10.22, "density_at_300_K_g_per_cm3": 8.86, "static_bulk_modulus_GPa": 325, "bulk_modulus_at_0_K_GPa": 319, "bulk_modulus_at_300_K_GPa": 315, "heat_capacity_at_constant_pressure_at_300_K_J_per_K_mol_atoms": 19.9, "specific_heat_at_300_K_J_per_g_K": 0.365, "electrons_part_of_heat_capacity_J_per_K_mol_atoms": 0.4, "calculated_wavevectors": [{"at": "q = (0, 1/2, 1/2)", "percent_of_zone": 25.0, "modes_as_cm-1_and_gruneisen_parameter": [[178, 1.68], [182, 1.51], [184, 1.38], [188, 1.66], [210, 2.08], [219, 2.17], [222, 1.66], [264, 1.82], [301, 1.82], [489, 1.81], [503, 1.52], [504, 1.72], [592, 1.8], [614, 1.65], [620, 1.61]]}, {"at": "q = (1/4, 1/4, 1/2)", "percent_of_zone": 50.0, "modes_as_cm-1_and_gruneisen_parameter": [[145, 1.6], [162, 1.5], [197, 1.67], [204, 1.83], [215, 1.92], [232, 1.75], [242, 1.84], [265, 1.95], [283, 1.66], [473, 1.83], [490, 1.75], [496, 1.78], [602, 1.75], [631, 1.6], [641, 1.52]]}, {"at": "q = (1/2, 0, 1/2)", "percent_of_zone": 25.0, "modes_as_cm-1_and_gruneisen_parameter": [[173, 2.08], [186, 1.36], [192, 1.88], [206, 1.54], [235, 1.74], [236, 1.76], [242, 2.03], [263, 2.03], [282, 1.54], [478, 1.72], [478, 1.76], [494, 1.86], [597, 1.84], [647, 1.51], [662, 1.48]]}]}, "structure": {"cell": {"a": 3.154, "b": 4.538, "c": 7.08}, "sites": [["Mo", "4i", 0, 0, 0.2993], ["Co", "2b", 0, 0.5, 0.5], ["B", "4g", 0, 0.2943, 0]], "relaxed_in": "r²SCAN", "starting_structure": "a calculated one from the Materials Project"}, "ground_state": {"method": "r²SCAN", "program": "dft", "energy_above_hull_meV_per_atom": 0, "magnetic_order": "none"}, "notes_on_the_results": {"notes": ["The wavevectors were chosen by the learned potentials PET-OMAD and PET-MAD, which give 6.8 and 5.6 × 10⁻⁶/K for the mean coefficient at 300 K, on structures that the potentials relaxed and DFT didn't. In our tests such a set typically missed a denser one's mean coefficient by 1%, and one time in ten by 4%, and an axis by three times as much.", "No mode at these wavevectors has a negative Grüneisen parameter.", "In DFT the crystal has no imaginary mode at the wavevectors that were calculated for these numbers, near the volume that zero-point motion gives it. The electrons are smeared by 0.25 eV, which can hide an instability that comes from states near the Fermi level. The crystal is stable throughout the zone in the learned potentials PET-OMAD, PET-MAD and PET-OMat, on structures that the potentials relaxed and DFT didn't.", "A separate calculation of its harmonic spectrum, by frozen waves, found no imaginary mode at its own wavevectors."]}, "run_times": {"this_property": ["The learned potential PET-OMAD, relaxation, and quasi-harmonic phonons in supercells (5-atom unit cell): 1.8 min on 4 vCPUs (AMD EPYC).", "The learned potential PET-MAD, relaxation, and quasi-harmonic phonons in supercells (5-atom unit cell): 2.4 min on 4 vCPUs (AMD EPYC).", "The learned potential PET-OMat, relaxation, and quasi-harmonic phonons in supercells (5-atom unit cell): 1.7 min on 4 vCPUs (AMD EPYC).", "r²SCAN single point, 56 runs: from 13 s (5 atoms, 1,728 k-points) to 31 s (10 atoms, 288 k-points) on 4 vCPUs (AMD EPYC), summing to 21 min.", "r²SCAN single point, 78 runs: from 9 s (10 atoms, 320 k-points) to 27 s (20 atoms, 144 k-points) on 16 vCPUs, summing to 22 min.", "Together these used 7.7 vCPU-hours."]}}